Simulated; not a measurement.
{"formula": "BaTe2F10", "space_group": "C2/c", "property": "point defect", "of": {"defect": "interstitial Te"}, "method": {"name": "r²SCAN+rVV10 supercell at one k-point, searched from several starting structures in PBEsol, corrected for its size, and set against HSE06's band edges", "program": "VASP 6.6.1, with our DFT code for the band edges and the permittivity, and pydefect 0.10.1 for the correction"}, "notes": ["Charges from +4 to −4 were calculated, in a supercell of 78 atoms whose images lie 10.0 Å apart. There, at one mean-value k-point, away from Γ, VASP relaxed 26 defect structures with PBEsol, and then, with r²SCAN+rVV10, the best at each charge that the defect held. A relaxation stops, often at its first step in the second functional, once it is predicted to gain under 4 meV more in the first or 8 meV in the second, and that gain is counted. One that runs out of steps may have up to 50 meV left. The size correction (after Kumagai and Oba) uses a static permittivity of 6.4 to 10.0 by axis.", "Each charge's spin was chosen at a k-point that splits degenerate levels, and in PBEsol unless another came close there, so a higher one may be the true one. Only its likeliest places were calculated, so a lower one may have been missed. Only the nearest neighbours are listed, so longer bonds may be left out.", "The remaining notes are on the crystal's structure and ground state.", "The gap of a halide in r²SCAN+rVV10 is typically 25 to 35% too narrow, by our tests."], "caution": "Some of these results are doubtful; see the notes after them.", "structure": {"cell": {"a": 17.112, "b": 4.816, "c": 9.992, "beta": 111.54}, "sites": [["Ba", "4e", 0, 0.04, 0.25], ["Te", "8f", 0.1606, 0.452, 0.5642], ["F", "8f", 0.061, 0.2538, 0.555], ["F", "8f", 0.0737, 0.4389, 0.8695], ["F", "8f", 0.1094, 0.2747, 0.1522], ["F", "8f", 0.1676, 0.0968, 0.4625], ["F", "8f", 0.2024, 0.2612, 0.7485]], "relaxed_in": "r²SCAN+rVV10", "starting_structure": "a calculated one from the Materials Project"}, "values": {"stable_charges": null, "transition_levels": null, "formation_energy_with_fermi_level_at_valence_band_top_eV": null, "formation_energy_with_fermi_level_in_mid_gap_eV": null}, "ground_state": {"method": "r²SCAN+rVV10", "program": "our DFT code", "energy_above_hull_meV_per_atom": 0, "magnetic_order": "none"}, "notes_on_the_results": {"notes": ["The band edges are HSE06's, by our DFT code, 6.6 eV apart. Aligned by the mean electrostatic potential, HSE06's valence-band top lies 0.64 eV below r²SCAN+rVV10's, and its conduction-band bottom 0.41 eV above r²SCAN+rVV10's, whose gap is 5.51 eV with the supercell's settings. These values leave out spin–orbit coupling, which narrows the ground state's gap by 0.10 eV. Unless it is said below, a deep level stays put while those edges move, so its depth changes by that edge's shift.", "The defect's levels aren't settled, since at a charge of +4, +2 and −4 the whole cell rearranged. Started from the same rearrangement, the perfect supercell gains nothing that matters in PBEsol, so the rearrangement is the defect's own, and reaches too far for this cell.", "The study goes on without counting those runs of the defect, so none of the numbers below is settled. That leaves no calculated state at a charge of −4, though one there may be stable. It may lie far lower, so any formation energy below may be far too high, and any charge beyond those that were calculated is a guess. As the Fermi level rises through the gap, the defect's charge goes from +4 to +2, then +1, then 0, then −2, then −3. (+4/+2) lies 1.86 eV above the valence-band top and 4.70 eV below the conduction-band bottom. It takes more than one electron at once (negative U), and there the charge +3 lies 0.32 eV higher. (+2/+1) lies 2.10 eV above the valence-band top and 4.45 eV below the conduction-band bottom. (+1/0) lies 2.48 eV above the valence-band top and 4.07 eV below the conduction-band bottom. (0/−2) lies 4.13 eV above the valence-band top and 2.43 eV below the conduction-band bottom. It takes more than one electron at once (negative U), and there the charge −1 lies 0.18 eV higher. (−2/−3) lies 5.88 eV above the valence-band top and 0.68 eV below the conduction-band bottom.", "At a charge of +4, it has 5 F at 1.91 to 2.17 Å, and one Te atom has moved 1.5 Å away from it. At a charge of +2, it has 4 F at 2.07 to 2.23 Å, and 4 F atoms have moved 0.7 to 0.9 Å off their sites. At a charge of +1, with one unpaired electron and 60% of the atoms' spin on one Te, it has 2 F at 1.97 to 2.25 Å, and 2 F atoms have moved 0.8 to 0.9 Å away from it. At a charge of 0, it has 2 F at 2.02 to 2.34 Å, and one F atom has moved 1.1 Å away from it. At a charge of −2, it has 8 F at 2.78 to 3.31 Å and 4 Te at 2.89 to 3.13 Å, and one F atom has moved 1.7 Å away from it.", "Formation energy, not settled: 3.30 eV with the Fermi level in mid-gap (−5.01 eV at the valence-band top and −2.24 eV at the conduction-band bottom), under the conditions of growth that favour the defect most, with a chemical potential, counted from the element at 0 K, of 0.00 eV for Te, in equilibrium with elemental Te. Under the conditions that favour it least, it costs 4.31 eV more. Where the energy is below zero, the defect would form until it had moved the Fermi level.", "At a charge of −2 the defect can capture a hole from the valence-band top, which frees 3.95 eV. Its luminescence isn't settled, since its levels aren't, so these numbers are only for information. The atoms then move, by 6.4 amu^½ Å in mass-weighted distance, and give 1.41 eV to phonons, so the emission peaks at 2.54 eV. Of that relaxation, 0.40 eV is the correction for the cell's size, mostly for the ions' polarisation beyond it. The motion and its forces are only those within the cell. By the forces that set off that motion, the phonons' mean energy is 31 meV, and so the Huang–Rhys factor is 46. That makes the band 0.49 eV wide at half its height in the cold, and 0.67 eV at 300 K. The two states' parabolas cross 1.1 eV up, which is the classical barrier to capture without light. Any error in HSE06's gap passes into these energies. This capture is at the level (−1/−2), 3.95 eV above the valence-band top and 2.60 eV below the conduction-band bottom. That isn't among the levels above, since the state at a charge of −1 misses being stable by 0.18 eV where it comes nearest. In that state, with one unpaired electron and 54% of the atoms' spin on one Te, it has 3 F at 2.52 to 3.06 Å and 2 Te at 2.88 to 2.99 Å, and one F atom has moved 1.5 Å away from it.", "At a charge of +4, +2 and −4 at least one starting structure didn't settle, or rearranged the whole cell, and is left out. The search stops at a charge of +4, though the defect has more electrons to lose. So a level may be missing, and the formation energy too high where the Fermi level is low.", "These further numbers aren't settled. States at a charge of +2 and −4 aren't counted, since the whole cell rearranged. If they are counted, then by r²SCAN+rVV10's own states, at +4, +3, +2, +1, 0, −1, −2, −3 and −4, (+4/+2) lies 1.71 eV above the valence-band top, (+2/+1) lies 2.40 eV above the valence-band top and (−2/−4) lies 1.17 eV below the conduction-band bottom."], "on_the_method": {"known_error": "This sort of defect wasn't checked systematically, but donors' levels deeper than 0.1 eV were 0.4 eV from measured ones on average, and anion vacancies' 0.6 eV; formation energies were 0.5 eV off for Schottky and Frenkel pairs, nearly all in halides, and a like calculation of neutral oxygen vacancies was 0.8 eV off."}}, "run_times": {"this_property": ["Our DFT code, r²SCAN single point (26 atoms, 30 k-points): 13 s on 4 vCPUs (AMD EPYC).", "Our DFT code, r²SCAN single point (26 atoms, 108 k-points): 18 s on 16 vCPUs (AMD EPYC).", "Our DFT code, r²SCAN single point with band energies, 3 runs (26 atoms, 30 k-points): from 12 s (bands at 33 k-points) to 14 s (bands at 67 k-points) on 16 vCPUs (AMD EPYC), summing to 39 s.", "Our DFT code, HSE06 single point with band energies (26 atoms, 16 k-points, bands at 4 k-points): 2.2 min on 16 vCPUs (AMD EPYC).", "Our DFT code, r²SCAN single point with band energies (26 atoms, 60 k-points, bands at 4 k-points): 23 s on 4 vCPUs (Intel Xeon 6975P-C).", "Our DFT code, r²SCAN DFPT Γ-point phonons, permittivity and Born charges with their ground state (26 atoms, 30 k-points, further k-points of its own for the field's response): 77 s on 16 vCPUs (AMD EPYC).", "pydefect, finite-size charge corrections, 31 runs: 2 to 4 s each on 4 vCPUs, summing to 82 s.", "Its runs, timed or not, include those on the perfect crystal, and any on an element, but not those behind its hull of competing phases."]}}